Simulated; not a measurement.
{"title": "CH₃F breaking its C–F bond, on bare Ta(110)", "sort": "an etchant's dissociation", "process": "chemical etching, by neutral molecules or atoms in a vacuum, with no ions, light or solvent", "equation": "the surface + CH₃F(g) → CH₃ (on 3 Ta) + F (on 3 Ta)", "notation": "A star marks an atom that is bound to the rest of the solid, a dot a dangling bond, and (g) one molecule or atom in the gas.", "surface": "bare Ta(110).", "molecules": ["CH₃F, fluoromethane"], "series": [{"series": "A molecule breaks one of its bonds on a bare surface (the surface: bare Ta(110))", "what_changes": "the etchant", "here": "CH₃F"}, {"series": "A molecule breaks one of its bonds on a bare surface (the etchant: CH₃F)", "what_changes": "the surface and its site", "here": "bare Ta(110)"}], "method": {"slab": "The slab was cut from the bulk crystal, with 4 atomic layers. The lowest 2 are held at the bulk's places. For this record DFT relaxed all but the 32 held atoms of the slab's 64 (Ta₆₄), in a periodic cell of 11.41 by 11.41 Å at 109° (1.23 nm²) that is 25 Å high.", "dft": "Plane-wave PAW DFT, with a cutoff of 570 eV (around which the plane waves fade out), a 3×3 mesh of k-points shifted from Γ by 0.5 and 0.5 of a step, Gaussian smearing of 0.2 eV and a dipole correction. Each gas is one molecule in a box, at the same cutoff. Structures were converged on r²SCAN+rVV10's own forces, to 0.03 eV/Å unless a doubt says otherwise, by our optimiser, in which a learned potential only chooses the next point. Each energy is then a single point with a search for lower electronic states, magnetic ones included. The values in rev-vdW-DF2 and RPBE are such single points on r²SCAN+rVV10's structures, and not those methods' own minima or saddles. RPBE has no dispersion term, so can put a state that dispersion binds, as it does a large adsorbed molecule, far too high.", "search": "Paths were searched with the potential PET-MAD (PET-MAD-S 1.6, learned from r²SCAN without spin), with D3(BJ) added. From 3 choices of reacting atoms it relaxed 105 poses with the bonds half made, tried to climb from 16 of them to saddles, and drove the bonds from 10 other starts, and found 12 paths, repeats included. The choices were of these sorts: with only F drawn to Ta; with F drawn to Ta and C to Ta. 5 of the lowest paths were then tried in DFT. The record gives one that runs downhill from the gas if there is one, and otherwise the lowest, preferring those without side reactions. Each saddle has a negative curvature in DFT, and was followed down on both sides. A lower path, or another reaction altogether, may exist. Any barrier between the gas and the path's start wasn't searched for in DFT. Beside those counts, a second search from 40 new starts, with another learned potential, offered DFT no further path. The lowest product was sought from poses of the whole gas, and then by 381 relaxations in another learned potential, with the fragments set down at random sites or as in like cases' products. DFT relaxed 4 of the forms that those searches gave. The times that are listed leave out those searches' runs on the potentials.", "zero_point_terms": "They are harmonic, from the vibrations of 7 atoms at and around the reacting bonds, with all the others held.", "warnings": "The optimiser's points go through the program's interface for dynamics, which can warn of a trajectory's energy whenever the search jumps to an unrelated structure. A real change of electronic state at a given structure shows against its single point, and is then listed as a doubt."}, "known_errors": ["This sort of step hasn't been checked against measurements. Where 17 saddles from the same search were set against experiments, mostly for small molecules on silicon and metals, r²SCAN+rVV10's energy from the gas was off by 0.38 eV on average (70% of their mean size), and too low in 16. In a related check of 14 measured bonds of H, O, Cl and I atoms to metals, r²SCAN+rVV10 overbound by a mean 12% (28% in the four with a halogen), where RPBE erred by 5%.", "In a random 44 steps with a whole barrier, a harder search from another seed moved that by a mean 0.04 eV (3%), and lowered no highest saddle by over 0.05 eV, but in two it found only a barrier 0.3 or 0.5 eV (5 or 48%) higher. Of eight with a partial or stray path, it lowered one by 1.05 eV (75% of those barriers' mean). Of 11 with no barrier, it gave a saddle in one. ", "Energies are electronic ones, extrapolated to no smearing, with no zero-point, thermal or entropy terms and no spin–orbit coupling. They hold for this slab and coverage, and the slab's size wasn't varied for this case."], "reacting_bonds": {"mechanism_searched": "One C–F bond parts. The halves were drawn towards open atoms of the surface, but are free to end anywhere, or to part further.", "site_and_mechanism": "with F drawn to Ta and C to Ta", "bonds_to_break": ["F69–C65"], "pairs_that_the_search_drew_together": ["Ta49–F69", "Ta50–C65"]}, "outcome": "One saddle was found on the path. The lowest product found with no other bond of the gas parted is another form of CH₃ (on 3 Ta) + F (on 3 Ta).", "values": [{"quantity": "barrier", "definition": "The energy of the saddle less that of the path's start.", "eV": {"r²SCAN+rVV10": 0.44, "rev-vdW-DF2": 0.45, "RPBE": 0.61}, "agreement": "The slab's 2 methods with dispersion span 0.01 eV, or 2% of r²SCAN+rVV10's value.", "zero_point_term_to_add_eV": {"r²SCAN+rVV10": -0.1}}, {"quantity": "saddle's energy from the gas", "definition": "The energy of the saddle less that of the reactants apart. It's negative where the saddle lies below the gas's level.", "eV": {"r²SCAN+rVV10": -0.03, "rev-vdW-DF2": 0.14, "RPBE": 0.7}, "agreement": "The slab's 2 methods with dispersion lie on both sides of zero, and span 0.17 eV.", "zero_point_term_to_add_eV": {"r²SCAN+rVV10": -0.06}}, {"quantity": "reverse barrier", "definition": "The energy of the saddle less that of the path's end.", "eV": {"r²SCAN+rVV10": 3.87, "rev-vdW-DF2": 3.44, "RPBE": 3.24}, "agreement": "The slab's 2 methods with dispersion span 0.43 eV, or 11% of r²SCAN+rVV10's value.", "zero_point_term_to_add_eV": {"r²SCAN+rVV10": 0.03}}, {"quantity": "largest rise", "definition": "Each method's own largest rise from one state to a later one, between the reactants and the products, among the states that it calculated. In r²SCAN+rVV10 it's from the path's start to the saddle.", "eV": {"r²SCAN+rVV10": 0.44, "rev-vdW-DF2": 0.45, "RPBE": 0.7}, "agreement": "The slab's 2 methods with dispersion span 0.01 eV, or 2% of r²SCAN+rVV10's value.", "zero_point_term_to_add_eV": {"r²SCAN+rVV10": -0.1}}, {"quantity": "adsorption energy", "definition": "The energy of the path's start less that of the reactants apart. It's negative where the gas binds, before it reacts. Only places near the reacting sites were searched.", "eV": {"r²SCAN+rVV10": -0.46, "rev-vdW-DF2": -0.31, "RPBE": 0.08}, "agreement": "The slab's 2 methods with dispersion agree on the sign, and span 0.15 eV, or 33% of r²SCAN+rVV10's value. RPBE, without dispersion, has the opposite sign to r²SCAN+rVV10.", "zero_point_term_to_add_eV": {"r²SCAN+rVV10": 0.04}}, {"quantity": "reaction energy", "definition": "The energy of the path's end less that of the reactants apart. It's negative where the step releases energy. The product is the minimum in which this path ends, and may not be the lowest.", "eV": {"r²SCAN+rVV10": -3.9, "rev-vdW-DF2": -3.3, "RPBE": -2.54}, "agreement": "The slab's 2 methods with dispersion agree on the sign, and span 0.60 eV, or 15% of r²SCAN+rVV10's value. RPBE, without dispersion, has the same sign as r²SCAN+rVV10.", "zero_point_term_to_add_eV": {"r²SCAN+rVV10": -0.1}}, {"quantity": "reaction energy to the lowest product found", "definition": "The energy of the same bond's splitting, to the lowest product of a separate search over sites and conformers, which a learned potential proposed and DFT relaxed. No path to that product was calculated. This case's series take this value. In it C65 is bonded to H67, H66, H68, Ta54, Ta58 and Ta53; F69 is bonded to Ta49, Ta50 and Ta54.", "eV": {"r²SCAN+rVV10": -3.98, "rev-vdW-DF2": -3.37, "RPBE": -2.59}, "agreement": "The slab's 2 methods with dispersion agree on the sign, and span 0.61 eV, or 15% of r²SCAN+rVV10's value. RPBE, without dispersion, has the same sign as r²SCAN+rVV10."}], "rate_constants": {"about": "log₁₀ of rates in s⁻¹ over one saddle at one site, by harmonic transition-state theory. Each takes its method's energies, and r²SCAN+rVV10's quantum vibrations of the atoms that the zero-point terms cover, with those under 50 cm⁻¹ raised to that. The spread is that of the methods with dispersion. It isn't the whole error, since tunnelling, other paths, anharmonic motion and the other atoms' entropy are left out. None is given where a barrier is too low for the theory, or from a molecule that the method binds by under 3kT. They haven't been checked against measurements, and aren't rates of growth or etching.", "tables": [{"of": "From the gas over the saddle. It's for a free site and an ideal gas at 1 Torr, and holds while adsorbed molecules mostly desorb again. None is given where they would mostly fill the site.", "rates": [{"celsius": 25, "log10_per_second": {"r²SCAN+rVV10": 3.9, "rev-vdW-DF2": 1.0, "RPBE": -8.4}, "spread_in_decades": 2.9}, {"celsius": 250, "log10_per_second": {"r²SCAN+rVV10": 3.6, "rev-vdW-DF2": 2.0, "RPBE": -3.3}, "spread_in_decades": 1.6}, {"celsius": 600, "log10_per_second": {"r²SCAN+rVV10": 3.8, "rev-vdW-DF2": 2.8, "RPBE": -0.4}, "spread_in_decades": 1.0}]}, {"of": "From the path's start over the saddle. The molecule can desorb instead, so this doesn't rank gases by how readily they react.", "rates": [{"celsius": 25, "log10_per_second": {"r²SCAN+rVV10": 7.0, "rev-vdW-DF2": 6.8, "RPBE": null}, "spread_in_decades": 0.2}, {"celsius": 250, "log10_per_second": {"r²SCAN+rVV10": 9.7, "rev-vdW-DF2": 9.6, "RPBE": null}, "spread_in_decades": 0.1}, {"celsius": 600, "log10_per_second": {"r²SCAN+rVV10": 11.2, "rev-vdW-DF2": 11.1, "RPBE": null}, "spread_in_decades": 0.1}]}, {"of": "Backwards from the path's end over the saddle.", "rates": [{"celsius": 25, "log10_per_second": {"r²SCAN+rVV10": -51.8, "rev-vdW-DF2": -44.5, "RPBE": -41.2}, "spread_in_decades": 7.3}, {"celsius": 250, "log10_per_second": {"r²SCAN+rVV10": -23.1, "rev-vdW-DF2": -19.0, "RPBE": -17.0}, "spread_in_decades": 4.1}, {"celsius": 600, "log10_per_second": {"r²SCAN+rVV10": -7.9, "rev-vdW-DF2": -5.4, "RPBE": -4.2}, "spread_in_decades": 2.5}]}]}, "states": {"about": "All of these are r²SCAN+rVV10's, unless a key names another method. An atom's number is its place in the cell, and a bonded neighbour is any atom within about 1.3 times the sum of the covalent radii, which at a saddle can be a mere contact. Energies count from the surface before the step, with any arriving gas far away. An imaginary wavenumber is from DFT's curvature along a direction that the optimiser's model gave, so its size is a lower limit. Stiff vibrations are the harmonic ones above 1300 cm⁻¹, of the atoms around the reacting bonds alone. Atoms' moments are Hirshfeld's. Where a molecule has no bound empty level, its LUMO is a state of its box. A d band's centre is taken from 10 eV below the Fermi level to 5 eV above. The dipole is the whole cell's, and is positive where its positive end is on top.", "in_order": [{"state": "the surface before the step", "is": "a minimum", "bonded_neighbours_Å": {"Ta49": "10 Ta at 2.78 to 3.29", "Ta50": "10 Ta at 2.78 to 3.30"}, "bader_charges_e": {"Ta49": -0.13, "Ta50": -0.13}, "work_function_eV": 4.98, "d_band_centres_from_the_fermi_level_eV": {"Ta49": 0.65, "Ta50": 0.65}, "dipole_e_Å": 0.04}, {"state": "the arriving gas", "is": "a molecule of CH₃F", "lengths_Å": {"F69–C65": 1.39}, "stiff_vibrations_per_cm": [1481, 1491, 1491, 3025, 3110, 3112], "bonded_neighbours_Å": {"C65": "H67 1.09, H68 1.09, H66 1.09, F69 1.39", "F69": "C65 1.39"}, "bader_charges_e": {"C65": 0.62, "F69": -0.67}, "homo_lumo_gap_eV": {"r²SCAN+rVV10": 8.36}}, {"state": "the path's start", "is": "a minimum", "energy_eV": -0.46, "lengths_Å": {"F69–C65": 1.44, "Ta49–F69": 3.84, "Ta50–C65": 3.43}, "stiff_vibrations_per_cm": [1452, 1466, 1472, 3051, 3157, 3174], "bonded_neighbours_Å": {"Ta49": "10 Ta at 2.76 to 3.31", "Ta50": "F69 2.31, 10 Ta at 2.86 to 3.34", "C65": "H68 1.09, H66 1.09, H67 1.09, F69 1.44", "F69": "C65 1.44, Ta50 2.31"}, "bader_charges_e": {"Ta49": -0.14, "Ta50": 0.14, "C65": 0.49, "F69": -0.71, "sum over the atoms from the gas": -0.05}, "work_function_eV": 4.24, "dipole_e_Å": 0.54, "other_bonds_since_the_reactants": "Ta50–F69 formed"}, {"state": "the saddle", "is": "a saddle", "energy_eV": -0.03, "lengths_Å": {"F69–C65": 1.74, "Ta49–F69": 2.44, "Ta50–C65": 3.53}, "imaginary_wavenumber_per_cm": 859, "stiff_vibrations_per_cm": [1418, 1425, 3084, 3259, 3267], "bonded_neighbours_Å": {"Ta49": "F69 2.44, 10 Ta at 2.78 to 3.39", "Ta50": "F69 2.32, 10 Ta at 2.78 to 3.31", "C65": "H68 1.08, H67 1.08, H66 1.08, F69 1.74", "F69": "C65 1.74, Ta50 2.32, Ta49 2.44, Ta54 2.55"}, "bader_charges_e": {"Ta49": 0.0, "Ta50": 0.04, "C65": 0.16, "F69": -0.73, "sum over the atoms from the gas": -0.29}, "moments_muB": {"cell": 0.4, "Ta49": 0.06, "Ta50": 0.01, "C65": 0.18, "F69": 0.02}, "work_function_eV": 4.23, "dipole_e_Å": 0.55, "other_bonds_since_the_reactants": "Ta54–F69 formed"}, {"state": "the path's end", "is": "a minimum", "energy_eV": -3.9, "lengths_Å": {"F69–C65": 3.44, "Ta49–F69": 2.24, "Ta50–C65": 2.41}, "stiff_vibrations_per_cm": [1349, 1358, 2728, 2737, 2990], "bonded_neighbours_Å": {"Ta49": "F69 2.24, 10 Ta at 2.80 to 3.31", "Ta50": "F69 2.24, C65 2.41, 10 Ta at 2.80 to 3.30", "C65": "H68 1.10, H67 1.12, H66 1.12, Ta50 2.41, Ta62 2.45, Ta51 2.45", "F69": "Ta49 2.24, Ta54 2.24, Ta50 2.24"}, "bader_charges_e": {"Ta49": 0.1, "Ta50": 0.42, "C65": -0.65, "F69": -0.8, "sum over the atoms from the gas": -1.44}, "work_function_eV": 4.59, "dipole_e_Å": 0.3, "other_bonds_since_the_reactants": "Ta50–F69, Ta51–C65, Ta51–H67, Ta54–F69, Ta62–C65 and Ta62–H66 formed"}]}, "structures": {"about": "Positions in Å of the reacting groups and the atoms that hold them, with the vacuum along +z. The minima and saddles are r²SCAN+rVV10's. The slab is periodic in its plane, so two bonded atoms may be printed a cell apart.", "the path's start": "Ta49 3.80 5.37 12.87; Ta50 2.85 8.06 13.05; Ta51 1.89 10.77 12.87; Ta54 5.72 8.06 12.87; Ta62 -0.01 8.07 12.87; C65 2.03 7.57 16.34; H66 1.98 6.50 16.12; H67 1.06 8.04 16.24; H68 2.50 7.77 17.30; F69 2.89 8.15 15.35", "the saddle": "Ta49 3.80 5.32 12.91; Ta50 2.79 8.11 12.89; Ta51 1.89 10.75 12.89; Ta54 5.77 8.09 12.90; Ta62 0.00 8.08 12.89; C65 3.63 7.30 16.21; H66 2.64 6.86 16.19; H67 3.69 8.38 16.29; H68 4.43 6.72 16.65; F69 4.07 7.11 14.54", "the path's end": "Ta49 3.80 5.37 12.94; Ta50 2.79 8.11 12.92; Ta51 1.89 10.76 12.95; Ta54 5.71 8.07 12.94; Ta62 0.00 8.08 12.95; C65 1.44 9.07 14.66; H66 0.45 8.70 15.06; H67 1.45 10.12 15.06; H68 2.17 8.55 15.29; F69 4.23 7.09 14.30"}, "run_times": ["search for the step's paths with the learned potential PET-MAD and D3(BJ) (69 atoms): 1,754 s on 16 vCPUs (AMD EPYC).", "starts for a second search with the learned potential PET-MAD and D3(BJ) (69 atoms): 166 s on 8 vCPUs (AMD EPYC).", "searches for saddles and their ends with a learned potential, and not DFT (69 atoms): 21 s on one shared H100.", "r²SCAN+rVV10 relaxation, with the learned potential PET-MAD choosing the steps, 6 runs (64 to 69 atoms): 376 to 677 s each on 16 vCPUs (AMD EPYC, AMD EPYC 9755, Intel Xeon 6975P-C).", "r²SCAN+rVV10 single point, with a search for lower electronic states, 9 runs (64 to 69 atoms): 1,648 to 6,382 s each on 16 vCPUs (AMD EPYC, AMD EPYC 9755, Intel Xeon, Intel Xeon 6975P-C).", "r²SCAN+rVV10 relaxation of a molecule in the DFT code, with the learned potential PET-MAD choosing the steps (5 atoms): 12 s on 8 vCPUs (AMD EPYC).", "r²SCAN+rVV10 single point of a molecule in the DFT code, with a search for lower electronic states (5 atoms): 22 s on 8 vCPUs (AMD EPYC).", "r²SCAN+rVV10 search for saddles and their ends in the DFT code, with the learned potential PET-MAD choosing the steps (69 atoms): 21,554 s on 16 vCPUs (Intel Xeon).", "r²SCAN+rVV10 search for saddles and their ends in the DFT code, with the learned potential PET-MAD choosing the steps (69 atoms): 22,291 s on 32 vCPUs (AMD EPYC).", "r²SCAN+rVV10 single point, with a search for lower electronic states, 3 runs (69 atoms): 944 to 1,084 s each on 32 vCPUs (AMD EPYC).", "rev-vdW-DF2 single point, with a search for lower electronic states, 2 runs (64 to 69 atoms): 1,029 to 1,601 s each on 16 vCPUs (AMD EPYC, AMD EPYC 9755).", "RPBE single point, with a search for lower electronic states, 2 runs (64 to 69 atoms): 1,505 to 2,393 s each on 16 vCPUs (Intel Xeon, Intel Xeon 6975P-C).", "rev-vdW-DF2 single point of a molecule in the DFT code, with a search for lower electronic states (5 atoms): 15 s on 8 vCPUs (AMD EPYC).", "RPBE single point of a molecule in the DFT code, with a search for lower electronic states (5 atoms): 9 s on 8 vCPUs (AMD EPYC).", "rev-vdW-DF2 single points on 3 structures in the DFT code, with a search for lower electronic states (69 atoms): 1,508 s on 32 vCPUs (AMD EPYC).", "RPBE single points on 3 structures in the DFT code, with a search for lower electronic states (69 atoms): 1,519 s on 32 vCPUs (AMD EPYC).", "r²SCAN+rVV10 force constants by finite differences in the DFT code, 3 runs (64 to 69 atoms): 2,682 to 4,589 s each on 16 vCPUs (AMD EPYC, Intel Xeon, Intel Xeon 6975P-C).", "r²SCAN+rVV10 force constants by finite differences in the DFT code (5 atoms): 70 s on 8 vCPUs (AMD EPYC).", "r²SCAN+rVV10 force constants by finite differences in the DFT code (69 atoms): 4,358 s on 32 vCPUs (AMD EPYC)."]}